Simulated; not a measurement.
{"film": "amorphous ZrO₂", "gas": "Ar", "method": "Plane-wave PAW DFT in VASP 6.6.1, at Γ, in fixed periodic cells with one neutral molecule or atom of the gas. The learned potential PET-MAD-S 1.6, with D3, proposed the sites and paths, and chose the optimiser's steps. Any structure here was then relaxed on r²SCAN+rVV10's own forces, with a cutoff of 400 eV and VASP's standard PAW datasets for most non-metals. Those settings also gave the vibrations, and leave multiple bonds such as N₂'s about 1% too long. Energies are single points at those structures, with more accurate datasets and a cutoff of 600 eV, in r²SCAN+rVV10, rev-vdW-DF2, PBE0-D3(BJ) and r²SCAN. The last lacks long-range dispersion, and any of them may prefer another site or path than the first's. Spin is assumed to be absent. Energies have no zero-point or thermal term, unless they say so.", "cells": "The film is modelled by 6 periodic cells, with no surface, which were chosen from 12 for a low energy and a wide gap. First the learned potential PET-MAD-S 1.6 quenched them from the melt at a median of about 70 K/ps, with springs to keep hot anions from pairing. r²SCAN, in an earlier build of our DFT code, then aged each by keeping whichever of over 100 local disturbances lowered it, and r²SCAN+rVV10 relaxed it to zero stress. This case tried 5 of them, with their atoms relaxed again in VASP.", "check_against_measurements": "This case has no verdict of its own. r²SCAN+rVV10's medians, with zero-point energy, were compared with measurements by marks that were set beforehand. Plain, melt-quenched amorphous SiO₂ passes, against silica glass. For He, Ne, H₂, O₂, Ar and N₂ the barriers to diffusion are off by 0.11 eV (14%) on average, and the permeabilities, at 200 to 1,000 °C, by a factor of 5. With Kr too, the permeabilities' activation energies are off by 0.16 eV (19%). Ar's barriers are too high, and O₂'s and N₂'s too low. SiO₂ of ordinary density that was built by bond switching is too open: its permeabilities are about 30 times too high, and their activation energies just miss their mark of 25%. A looser set of four barriers to diffusion, whose real films may differ from these cells, is off by 44%, and misses its mark of 35%. He's in amorphous ZrSiO₄ is within 1%, and water's is too low by under 10% in SiO₂ and by about a quarter in porous SiCOH, but H₂'s in hydrogenated carbon is six times too high. Against membranes that probably have pores or defects, with no mark, the activation energies of He and H₂ in SiC:H are six to eight times too high, and in the most methylated SiCOH, He's is about 20% too high and CO₂'s a third of the measured one. So a deposited film may pass a gas far more easily than these cells do.", "known_errors": "These are of the barrier to permeation in r²SCAN+rVV10, with percentages of the values' mean size. A case's cells scatter by 0.42 eV (37%) on average, as a standard deviation, so a median of five is itself rough. In cells of 22 films, nearly all of light elements, eight k-points or single points in a second code (our DFT code) each moved it by under 0.01 eV (under 1%) on average. Relaxing at the final settings moved it by 0.02 eV (1%), mostly through one cell that fell by a fifth. In the learned potential, eight copies of the cell with one molecule lowered it by 0.04 eV (3%) on average, and by up to 0.12 eV, in the 20 that converged. A harder search from another seed gave the same value, to 0.03 eV, in 24 of 28 cells, a lower one in two, a higher one in one, and no path in one. ", "film_alone": {"atoms_in_a_cell": {"O": 72, "Zr": 36}, "density_g_per_cm3": 5.53, "median_gap_at_Γ_eV": {"r²SCAN+rVV10": 4.04, "rev-vdW-DF2": 3.6, "PBE0-D3(BJ)": 5.9, "r²SCAN": 4.06}}, "definitions": "A cell's path is the lowest that was found on which the gas can go on without end, in any one direction, through the periodic film. A window is a narrow place between two voids, and a top is a maximum of the energy along a path. The barrier to permeation is the highest top's energy minus the free gas's, and is negative where the whole path lies below that. The barrier to diffusion is that top's energy minus the cell's lowest site's, for a gas that has come to equilibrium among the sites. The gas has to stay whole, with no new covalent bond, though it may bind to a metal's ion, and H₂O, NH₃, HF and H₂ to any cation. Nothing here includes pinholes, cracks, grain boundaries, pores wider than a cell or transport after a reaction, any of which can carry far more in a real film. The potential searched the windows, dropping any hop in which the gas reacts, and it alone shows that a path joins up. DFT converged those of its tops that could be the highest, and their rivals, and then relaxed to both sides of the highest. A ring is a loop of the film's bonds at that top. The gas is followed in straight lines from the top to the minima on both sides, and may cross the smallest ring well before or after the top, which counts only if that ring is still whole. A larger ring is also named if one was found around the gas at the top. A top's lowest vibration is taken for the one along the path, and is left out. The gas's vibrations are harmonic, with the film held. One whose force constant is negative or under 0.05 eV/Å² is listed as soft, and is raised to that wherever it's used. The film's strain energy is that of its atoms as they stand, with the gas taken away, minus the relaxed film's. Two of the film's atoms count as bonded up to 0.33 Å beyond their covalent radii's sum, but not a metal to a metal, Si or Ge, nor two cations that only share an edge. A bond is listed as broken or made only if their distance also changes by more than 0.5 Å.", "cells_with_a_value": 5, "doubts": ["Some of these results are doubtful; see the notes after them."], "median_barrier_to_permeation_eV": {"r²SCAN+rVV10": 5.27, "rev-vdW-DF2": 5.22, "PBE0-D3(BJ)": 5.31, "r²SCAN": 5.6}, "methods_with_dispersion_agree_on_that": {"on_the_sign": true, "spread_eV": 0.09, "as_a_percent_of_r²SCAN+rVV10's": 2}, "median_barrier_to_diffusion_eV": {"r²SCAN+rVV10": 4.01, "rev-vdW-DF2": 3.84, "PBE0-D3(BJ)": 4.0, "r²SCAN": 4.0}, "r²SCAN+rVV10's_medians_with_the_gas's_zero-point_energy_eV": {"permeation": 5.31, "diffusion": 4.01}, "rough_permeability": {"about": "By transition-state theory at each cell's highest top alone: (kT/h) × (q_top/q_gas) × exp(−E/kT) × L²/(3V) ÷ RT. E is the barrier to permeation with no zero-point energy, L the path's repeat and V the cell's volume. q_top is the partition function of the gas's vibrations there, less the lowest, and q_gas the free ideal gas's in a unit volume, both from the bottoms of their wells. Every method takes r²SCAN+rVV10's vibrations. For a dilute gas, the flux through a film is this times the difference in pressure, divided by the thickness. It leaves out other paths and tops, tunnelling, the film's own motion and any change in the film on heating. It's therefore uncertain by a power of ten at best, and by many where the barrier is high, the film is cold or the cells differ.", "median_log10_of_mol_per_m_s_Pa": {"25 °C": {"r²SCAN+rVV10": -104.1, "rev-vdW-DF2": -103.2, "PBE0-D3(BJ)": -104.6, "r²SCAN": -109.6}, "200 °C": {"r²SCAN+rVV10": -71.0, "rev-vdW-DF2": -70.4, "PBE0-D3(BJ)": -71.3, "r²SCAN": -74.5}, "400 °C": {"r²SCAN+rVV10": -54.2, "rev-vdW-DF2": -53.8, "PBE0-D3(BJ)": -54.4, "r²SCAN": -56.6}}, "r²SCAN+rVV10's_in_each_cell": {"25 °C": [-107.4, -101.1, -104.1, -114.2, -101.9], "200 °C": [-73.0, -68.9, -71.0, -77.4, -69.4], "400 °C": [-55.5, -52.6, -54.2, -58.7, -52.9]}}, "by_cell": {"cell 1": {"search": "The potential tried 70 windows and relaxed 192 hops among 78 sites, in 81,890 force calls. The path repeats after 11.4 Å. DFT was run at 8 of its 18 tops, and at 5 of rival paths.", "highest_top": {"energy_above_the_free_gas_eV": {"r²SCAN+rVV10": 5.48, "rev-vdW-DF2": 5.46, "PBE0-D3(BJ)": 5.55, "r²SCAN": 5.83}, "r²SCAN+rVV10": {"it_is": "a converged saddle", "zero-point_energy_above_the_free_gas's_eV": 0.03, "gas's_wavenumbers_per_cm": [220, 280], "nearest_contacts_Å": "Ar···O 2.55, Ar···O 2.55, Ar···O 2.62, Ar···Zr 2.64, Ar···Zr 2.75, Ar···Zr 2.76", "gas's_Bader_charge": -0.05, "from_its_centre_to_the_untouched_film's_nearest_atom_Å": 1.39, "film's_largest_move_Å": "O 1.67", "film's_strain_energy_eV": 3.94, "part_of_that_which_stays_once_the_film_is_relaxed_without_the_gas_eV": 0.16, "film's_bonds_changed": {"broken": {"Zr–O": 6}, "made": {"Zr–O": 5}}, "film's_atoms_within_4_Å_of_that_centre": "O -2.24 -1.21 0.03; O 1.61 -1.32 1.48; O -0.82 2.38 -0.72; Zr 2.18 -1.38 -0.58; Zr 0.36 2.53 1.03; Zr -0.64 0.96 -2.51; O 0.92 -0.41 -2.58; O -1.73 1.13 1.92; O 0.79 1.19 2.49; O 0.54 -2.71 -0.89; O -2.68 0.73 -1.66; Zr -1.26 -2.96 0.40; O -1.20 -1.75 2.46; Zr -2.95 1.36 0.27; O 2.04 2.63 -0.08; Zr -0.63 -0.14 3.36; O 3.46 -0.05 0.25; O 1.16 2.11 -2.76; O -1.52 -0.87 -3.22; Zr 2.68 0.23 2.51; Zr -2.97 -1.49 -1.85"}}, "barrier_to_diffusion_eV": {"r²SCAN+rVV10": 3.64, "rev-vdW-DF2": 3.52, "PBE0-D3(BJ)": 3.59, "r²SCAN": 3.64}, "the_step_across_that_top_in_r²SCAN+rVV10": {"gas's_move_Å": 2.2, "film's_largest_move_Å": 2.3, "smallest_ring_found_that_the_gas_passes_through": "Zr₅O₅", "top_above_the_minima_on_its_two_sides,_at_the_relaxations'_settings_eV": [1.62, 1.52]}}, "cell 2": {"search": "The potential tried 75 windows and relaxed 137 hops among 61 sites, in 72,966 force calls. The path repeats after 15.8 Å. DFT was run at 4 of its 13 tops, and at 7 of rival paths.", "highest_top": {"energy_above_the_free_gas_eV": {"r²SCAN+rVV10": 5.13, "rev-vdW-DF2": 5.1, "PBE0-D3(BJ)": 5.19, "r²SCAN": 5.46}, "r²SCAN+rVV10": {"it_is": "a converged saddle", "zero-point_energy_above_the_free_gas's_eV": 0.03, "gas's_wavenumbers_per_cm": [190, 330], "nearest_contacts_Å": "Ar···O 2.41, Ar···O 2.50, Ar···O 2.69, Ar···Zr 2.72, Ar···Zr 2.73, Ar···Zr 2.78", "gas's_Bader_charge": -0.03, "from_its_centre_to_the_untouched_film's_nearest_atom_Å": 0.95, "film's_largest_move_Å": "O 2.57", "film's_strain_energy_eV": 3.48, "part_of_that_which_stays_once_the_film_is_relaxed_without_the_gas_eV": 2.44, "film's_bonds_changed": {"broken": {"Zr–O": 9}, "made": {"Zr–O": 10}}, "film's_atoms_within_4_Å_of_that_centre": "O 2.02 -0.65 1.13; O -2.15 0.94 -0.86; O -1.78 -1.96 0.49; Zr 0.47 -0.93 2.51; Zr 2.40 1.31 -0.09; Zr -2.15 -1.12 -1.37; O 1.08 1.60 -2.04; O -0.63 -0.92 -2.60; Zr -0.83 2.54 -1.03; O -1.49 -0.30 2.61; O 2.00 1.81 1.84; O 1.09 3.18 -0.20; O 0.22 -2.86 2.13; O 0.95 -3.36 -1.01; O -1.21 3.36 0.78; Zr 0.24 0.48 -3.65; O 3.09 -0.95 -1.85; O -1.47 1.92 -3.14; Zr -3.35 -1.13 1.80"}}, "barrier_to_diffusion_eV": {"r²SCAN+rVV10": 4.01, "rev-vdW-DF2": 3.89, "PBE0-D3(BJ)": 4.0, "r²SCAN": 4.0}, "the_step_across_that_top_in_r²SCAN+rVV10": {"gas's_move_Å": 3.8, "film's_largest_move_Å": 1.1, "smallest_ring_found_that_the_gas_passes_through": "Zr₅O₅", "top_above_the_minima_on_its_two_sides,_at_the_relaxations'_settings_eV": [0.92, 0.77]}}, "cell 3": {"search": "The potential tried 71 windows and relaxed 195 hops among 63 sites, in 68,090 force calls. The path repeats after 10.9 Å. DFT was run at 1 of its 6 tops, and at 5 of rival paths.", "highest_top": {"energy_above_the_free_gas_eV": {"r²SCAN+rVV10": 5.27, "rev-vdW-DF2": 5.22, "PBE0-D3(BJ)": 5.31, "r²SCAN": 5.6}, "r²SCAN+rVV10": {"it_is": "a converged saddle", "zero-point_energy_above_the_free_gas's_eV": 0.04, "gas's_wavenumbers_per_cm": [310, 320], "nearest_contacts_Å": "Ar···O 2.45, Ar···O 2.45, Ar···O 2.47, Ar···O 2.51, Ar···Zr 2.56, Ar···O 2.58", "gas's_Bader_charge": -0.05, "from_its_centre_to_the_untouched_film's_nearest_atom_Å": 1.75, "film's_largest_move_Å": "O 1.67", "film's_strain_energy_eV": 2.55, "film's_bonds_changed": {"broken": {"Zr–O": 3}, "made": {"Zr–O": 2}}, "film's_atoms_within_4_Å_of_that_centre": "O -2.06 -0.67 -1.13; O 0.71 -2.24 0.72; O 1.37 1.11 1.74; O -0.08 2.39 -0.77; Zr -2.06 1.34 -0.72; O 2.26 -0.54 -1.12; Zr -1.29 -2.34 0.13; O -1.63 2.17 1.34; Zr -0.52 1.30 2.73; O -0.46 -2.43 -1.85; Zr 1.65 2.67 0.37; Zr 3.00 -0.48 1.00; Zr 1.60 -2.55 -1.23; O -1.55 -0.35 2.87; O -1.67 2.01 -2.66; O 2.19 -1.33 2.80; O -3.71 0.71 0.55; O 3.53 1.61 0.47"}}, "barrier_to_diffusion_eV": {"r²SCAN+rVV10": 3.96, "rev-vdW-DF2": 3.78, "PBE0-D3(BJ)": 4.05, "r²SCAN": 3.97}, "the_step_across_that_top_in_r²SCAN+rVV10": {"gas's_move_Å": 5.1, "film's_largest_move_Å": 3.3, "smallest_ring_found_that_the_gas_passes_through": "Zr₅O₅", "top_above_the_minima_on_its_two_sides,_at_the_relaxations'_settings_eV": [3.7, 2.62]}}, "cell 4": {"search": "The potential tried 70 windows and relaxed 209 hops among 72 sites, in 75,089 force calls. The path repeats after 11.0 Å. DFT was run at 1 of its 7 tops, and at 0 of rival paths.", "highest_top": {"energy_above_the_free_gas_eV": {"r²SCAN+rVV10": 5.87, "rev-vdW-DF2": 5.85, "PBE0-D3(BJ)": 5.77, "r²SCAN": 6.19}, "r²SCAN+rVV10": {"it_is": "a converged saddle", "zero-point_energy_above_the_free_gas's_eV": 0.04, "gas's_wavenumbers_per_cm": [280, 360], "nearest_contacts_Å": "Ar···O 2.36, Ar···O 2.39, Ar···O 2.42, Ar···O 2.56, Ar···O 2.60, Ar···Zr 2.66", "gas's_Bader_charge": -0.04, "from_its_centre_to_the_untouched_film's_nearest_atom_Å": 1.74, "film's_largest_move_Å": "O 2.10", "film's_strain_energy_eV": 3.34, "part_of_that_which_stays_once_the_film_is_relaxed_without_the_gas_eV": 1.26, "film's_bonds_changed": {"broken": {"Zr–O": 3}, "made": {"Zr–O": 6}}, "film's_atoms_within_4_Å_of_that_centre": "O -0.94 1.33 1.71; O 0.48 -1.89 -1.38; O -0.51 2.25 -0.75; O -0.46 -1.61 1.94; O 2.34 0.79 -0.83; Zr -0.88 -2.51 0.07; Zr 1.44 -0.12 -2.39; O -0.48 -0.01 -2.99; O 1.62 2.36 1.46; O 2.60 -1.78 0.73; Zr -1.81 -0.27 2.71; Zr 1.47 2.88 -0.55; O -2.63 0.64 -1.99; Zr -2.21 2.51 0.52; Zr -1.07 2.01 -2.67; O 1.23 2.05 -2.65; O -2.82 -2.21 0.58; Zr 3.68 -0.08 0.38; O 0.77 -3.60 0.69; Zr 1.53 -2.36 2.52; Zr -2.11 -1.35 -2.95; Zr 0.03 2.50 3.03; O -1.72 -3.04 -1.84; Zr 2.05 -3.21 -1.07; O 2.63 -1.74 -2.44"}}, "barrier_to_diffusion_eV": {"r²SCAN+rVV10": 4.63, "rev-vdW-DF2": 4.5, "PBE0-D3(BJ)": 4.49, "r²SCAN": 4.6}, "the_step_across_that_top_in_r²SCAN+rVV10": {"gas's_move_Å": 3.9, "film's_largest_move_Å": 1.1, "smallest_ring_found_that_the_gas_passes_through": "Zr₅O₅", "top_above_the_minima_on_its_two_sides,_at_the_relaxations'_settings_eV": [2.52, 2.47]}}, "cell 5": {"search": "The potential tried 71 windows and relaxed 129 hops among 61 sites, in 52,188 force calls. The path repeats after 15.8 Å. DFT was run at 7 of its 19 tops, and at 1 of rival paths.", "highest_top": {"energy_above_the_free_gas_eV": {"r²SCAN+rVV10": 5.18, "rev-vdW-DF2": 5.12, "PBE0-D3(BJ)": 5.12, "r²SCAN": 5.51}, "r²SCAN+rVV10": {"it_is": "a structure that was relaxed across the path, where the energy was still rising", "zero-point_energy_above_the_free_gas's_eV": 0.03, "gas's_wavenumbers_per_cm": [230, 230], "nearest_contacts_Å": "Ar···O 2.59, Ar···O 2.63, Ar···O 2.71, Ar···O 2.72, Ar···O 2.75, Ar···O 2.82", "gas's_Bader_charge": -0.04, "from_its_centre_to_the_untouched_film's_nearest_atom_Å": 2.23, "film's_largest_move_Å": "O 3.40", "film's_strain_energy_eV": 3.96, "part_of_that_which_stays_once_the_film_is_relaxed_without_the_gas_eV": 3.19, "film's_bonds_changed": {"broken": {"Zr–O": 7}, "made": {"Zr–O": 4}}, "film's_atoms_within_4_Å_of_that_centre": "O -0.98 2.18 -1.00; O 2.38 1.05 -0.39; O -2.62 -0.03 0.69; O -1.03 -2.51 -0.02; O -1.01 -0.82 -2.42; O 1.46 -1.82 -1.59; O 1.65 -2.12 1.20; Zr -2.48 -1.33 -0.99; Zr 0.96 2.59 -1.19; Zr 2.86 -0.99 -0.23; O 0.38 2.30 2.02; Zr -1.45 2.64 0.89; O -0.72 -1.41 3.05; O 1.14 1.28 -3.01; Zr -2.21 -0.14 2.69; Zr 1.01 -0.72 -3.26; Zr 0.81 -3.42 -0.35; O 2.78 0.43 2.50; O -1.90 1.79 2.83; O 0.19 3.93 0.22"}}, "barrier_to_diffusion_eV": {"r²SCAN+rVV10": 4.02, "rev-vdW-DF2": 3.84, "PBE0-D3(BJ)": 3.91, "r²SCAN": 4.02}}}, "notes_on_the_results": {"doubts": ["The search in cell 1 stopped at its limit, so a lower path is more likely to have been missed there.", "The search in cell 2 stopped at its limit, so a lower path is more likely to have been missed there.", "The search in cell 3 stopped at its limit, so a lower path is more likely to have been missed there.", "The search in cell 4 stopped at its limit, so a lower path is more likely to have been missed there.", "The relaxations from the two sides of cell 5's highest top ended in about the same place, so DFT hasn't shown what it joins.", "At cell 5's highest top, no saddle was accepted, and the energy was still rising along the proposed direction, so that value could be too low or too high."]}, "run_times": ["r²SCAN+rVV10 relaxation and vibrations of the free gas, in VASP (1 atoms): 98 s on 16 vCPUs (Intel Xeon).", "single points in r²SCAN+rVV10, then rev-vdW-DF2, then r²SCAN, then PBE0-D3(BJ), in VASP, 16 runs (1 to 109 atoms): 177 to 5,860 s each on 16 vCPUs (AMD EPYC, Intel Xeon).", "r²SCAN+rVV10 relaxation of the film alone, in VASP, 14 runs (108 atoms): 256 to 1,722 s each on 16 vCPUs (AMD EPYC, Intel Xeon).", "the search for sites and paths with the learned potential PET-MAD-S 1.6, 5 runs (109 atoms): 6,016 to 11,364 s each on 16 vCPUs (AMD EPYC, Intel Xeon).", "r²SCAN+rVV10 relaxation of the gas at a site, in VASP, 10 runs (109 atoms): 272 to 623 s each on 16 vCPUs (AMD EPYC, Intel Xeon).", "r²SCAN+rVV10 search for the saddle at a top, in VASP, 39 runs (109 atoms): 603 to 3,703 s each on 16 vCPUs (AMD EPYC, Intel Xeon).", "r²SCAN+rVV10 relaxations from both sides of the highest top, in VASP, 5 runs (109 atoms): 2,192 to 3,561 s each on 16 vCPUs (AMD EPYC, Intel Xeon).", "single points in r²SCAN+rVV10, in VASP, 10 runs (108 atoms): 286 to 706 s each on 16 vCPUs (AMD EPYC, Intel Xeon).", "r²SCAN+rVV10 vibrations of the gas in the held film, in VASP, 10 runs (109 atoms): 485 to 1,686 s each on 16 vCPUs (AMD EPYC, Intel Xeon)."]}